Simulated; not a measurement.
{"formula": "C5H4O2N2", "space_group": "P2_1", "property": "refractive index and optical absorption", "method": {"name": "r²SCAN+rVV10 by independent particles, moved to HSE06's gap, without excitons, local fields, phonons or spin–orbit coupling", "program": "dft", "known_error": "In our tests on three crystals of molecules or rare-gas atoms the refractive index was 6 to 9% too high, partly because their relaxed cells are denser than the measured ones."}, "notes": ["Local fields, which are strong in a molecule or a molecular ion, would lower the index most along its bonds, and can halve the birefringence, though they hardly changed a carbonate's.", "The onsets rest on HSE06's gap, which is too narrow in such crystals, and leave out excitons, which lower a real edge and so take back much of that error, or reverse it. In our two tests, that gap lay 0.3 and 0.4 eV above the measured edge of absorption.", "Coordinates of k are in the reciprocal axes of the conventional cell.", "The remaining notes are on the crystal's structure and ground state.", "In a crystal of molecules, the gap in r²SCAN+rVV10 was typically 35 to 45% narrower than by G₀W₀ in our tests."], "structure": {"cell": {"a": 3.537, "b": 11.146, "c": 6.169, "beta": 94.07}, "sites": [["C", "2a", 0.0761, 0, 0.0327], ["C", "2a", 0.1537, 0.1147, 0.9566], ["C", "2a", 0.2779, 0.9178, 0.7247], ["C", "2a", 0.3534, 0.0314, 0.6458], ["C", "2a", 0.3574, 0.8073, 0.5971], ["H", "2a", 0.0404, 0.4881, 0.8106], ["H", "2a", 0.0973, 0.1943, 0.0496], ["H", "2a", 0.404, 0.252, 0.6581], ["H", "2a", 0.468, 0.0458, 0.4898], ["O", "2a", 0.271, 0.7074, 0.6561], ["O", "2a", 0.4699, 0.3314, 0.5802], ["N", "2a", 0.1368, 0.9019, 0.9181], ["N", "2a", 0.2916, 0.1292, 0.7628]], "relaxed_in": "r²SCAN+rVV10", "starting_structure": "a measured one from the Crystallography Open Database"}, "values": {"refractive_index_at_long_wavelengths": 1.76, "electronic_permittivity": 3.09, "refractive_index_at_589_nm": 1.8, "refractive_index_at_589_nm_by_polarisation": {"at 28° from a": 1.48, "at 24° from c": 1.93, "along b": 1.94}, "birefringence_at_long_wavelengths": 0.419, "birefringence_at_589_nm": 0.457, "abbe_number": 27, "onset_of_direct_absorption_at_1_per_μm_eV": 4.41, "onset_above_band_gap_eV": 0.1, "onset_of_direct_absorption_at_10_per_μm_eV": 5.18, "direct_absorption_at_589_nm_per_μm": 0, "efficiency_of_an_ideal_solar_cell_0.5_μm_thick_by_direct_absorption_percent": 0.0}, "ground_state": {"method": "r²SCAN+rVV10", "program": "dft", "energy_above_hull_meV_per_atom": 244, "magnetic_order": "none"}, "notes_on_the_results": {"notes": ["Every transition is moved up by 1.23 eV, which makes the least direct gap 4.33 eV, as in HSE06. That is also its band gap, to within 0.02 eV.", "The transition across r²SCAN+rVV10's least direct gap, at a point near k = (0.05, 0, −0.02), is weak: its Kane energy 2|p|²/m is 0.06 eV, as a mean over polarisations. The first transition at that point whose mean Kane energy is 1 eV or more lies 1.04 eV higher.", "Some polarisation reaches 1 per μm at 4.33 eV, and at 4.51 eV all of them do, a spread of 0.17 eV. The first polarisation lies at 20° from a and the last at 6° from c, 61° apart.", "Up to 11 eV, the mean ε₂, smoothed by 0.1 eV, has 5 peaks, of which the lowest in energy and the most prominent are 4.4 at 5.4 eV, 4.3 at 6.3 eV, 3.2 at 8.0 eV and 2.3 at 9.2 eV.", "The remaining notes are on the crystal's structure and ground state.", "Its volume ends 8% smaller than in the measured structure from which it began. The calculation leaves out thermal and zero-point expansion.", "Another structure of this formula, a measured one (COD 2237770) in space group P2_1/m, made of separate C₅H₄O₂N₂ molecules whose atoms are bonded differently, lies 15 meV per atom below the crystal."]}, "run_times": {"this_property": ["HSE06 single point with band energies (26 atoms, 24 k-points, bands at 7 k-points): 17 s on 16 vCPUs (Intel Xeon).", "r²SCAN+rVV10 single point with independent-particle optics (26 atoms, 72 k-points, 107 bands, k·p interpolation between the k-points): 18 s on 16 vCPUs (AMD EPYC).", "r²SCAN+rVV10 single point with independent-particle optics (26 atoms, 72 k-points, 1 k-point for the optics, 37 empty bands): 16 s on 16 vCPUs (Intel Xeon).", "Together these used 14 vCPU-minutes."]}}